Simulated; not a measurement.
{"formula": "BaSr2BiO6", "space_group": "P2_1/c", "property": "Bader charges", "method": {"name": "r²SCAN, with Bader's analysis of the density", "program": "our DFT code", "known_error": "In our tests on over 100 crystals, our DFT code's and VASP's mean charges of an element differed by 0.01 e in the median, and by about 0.3 e at most, in perchlorates, where our DFT code's match a calculation with all the electrons."}, "notes": ["Sites are numbered by element in the order of the structure's list, and are given only where an element's atoms differ by 0.05 e or more.", "A Bader charge is not an oxidation state: in a salt it's usually smaller, and in an alloy it also counts how the atoms share the space.", "Our own script averages the atoms' charges, and gives any maximum of the density on a bond between two like atoms of a non-metal or metalloid to those atoms.", "Electrons between the atoms, as in an electride, count as an atom's unless the density has a maximum there.", "The values leave out spin–orbit coupling.", "The remaining notes are on the crystal's structure and ground state.", "r²SCAN can give a metal moments that are too large, or that the real one lacks, and can choose the wrong order."], "caution": "The crystal's structure or ground state is in some doubt; see the notes after the results.", "values": {"mean_charges_e": {"Ba": 1.57, "Sr": 1.62, "Bi": 2.58, "O": -1.23}, "charges_of_unlike_sites_e": {"O1": -1.28, "O2": -1.2, "O3": -1.22}, "mean_basin_volumes_Å3": {"Ba": 24.1, "Sr": 17.6, "Bi": 12.7, "O": 16.5}}, "structure": {"cell": {"a": 6.066, "b": 6.472, "c": 10.509, "beta": 124.1}, "sites": [["Ba", "2a", 0, 0, 0], ["Sr", "4e", 0.2163, 0.0477, 0.7302], ["Bi", "2d", 0.5, 0, 0.5], ["O", "4e", 0.174, 0.1662, 0.4613], ["O", "4e", 0.2402, 0.738, 0.4033], ["O", "4e", 0.4138, 0.0927, 0.2842]], "relaxed_in": "r²SCAN", "starting_structure": "a calculated one from the Alexandria database"}, "ground_state": {"method": "r²SCAN", "program": "our DFT code", "energy_above_hull_meV_per_atom": 123, "magnetic_order": "ferromagnetic", "kind_of_order_is_decided_in_this_method": false}, "notes_on_the_results": {"notes": ["The remaining notes are on the crystal's structure and ground state.", "The magnetic order is undecided, since the lowest states are too close to rank with confidence.", "The crystal's carriers and moments are those of holes in its anions' p bands. A functional without exact exchange spreads such holes too far, and so can a hybrid on the same symmetric structure. A real crystal would probably trap them, on single anions or in bonds between two, and not be a magnetic metal."]}, "run_times": {"this_property": ["Our DFT code, r²SCAN single point with Bader charges (20 atoms, 280 k-points, spin-polarised): 37 s on 16 vCPUs (AMD EPYC)."]}}